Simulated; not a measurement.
{"stack_from_the_bottom_up": "C54 TiSi2(001) | about 12 N atoms per nm² | C54 TiSi2(001)", "subject": "The electrical resistance and the adhesion of a join that holds foreign atoms, such as an etch, a precursor or the air leaves, as at the floor of a via in a chip's wiring.", "series": ["Conductors on both sides of about 12 N atoms per nm² (what changes is the conductor)", "N between two crystals of C54 TiSi2(001) (what changes is its amount)", "About 12 foreign atoms per nm² between two crystals of C54 TiSi2(001) (what changes is their element)"], "method": {"structure": "Plane-wave PAW r²SCAN in our DFT code, at 0 K, with a smooth cutoff centred on 510 eV and no spin–orbit coupling. The slab has 97 atoms and 59 Å², with vacuum beyond it and a dipole correction. Its crystals share one plane lattice, at which each bulk was relaxed along the normal. Each lead's outer planes keep that bulk's spacing, and the upper ones move as one block. The rest was relaxed with 12 k-points in the plane and 0.2 eV of Gaussian smearing, without spin.", "search": "The learned potentials PET-MAD-XS and PET-MAD proposed forms, in 1,755 relaxations and short anneals. Those varied each crystal's translation and twin, the foreign atoms' places, those of a compound's unlike atoms, and the number of each lead's atoms at its face (by whole formula units), which come from or go to its bulk. 2 of 4 independent searches ended within 0.01 J/m² of PET-MAD's lowest. r²SCAN relaxed 13 forms, and the lowest that kept both leads' crystals whole is given, whose start PET-MAD had put 0.03 J/m² over its own. The faces, their orientation and the repeat were chosen, and the foreign atoms were kept at the join and from forming a gas's molecules, so their loss wasn't tried.", "resistance": "Landauer transmission at zero bias between two semi-infinite perfect crystals, from plane-wave PAW DFT in our DFT code, in r²SCAN, PBEsol and LAK (the meta-GGA of Lebeda, Aschebrock and Kümmel), all on one structure. The junction's potential comes from a slab of 196 atoms, with about 15 Å or more of each crystal, k-points that span 38 Å or more, a Gaussian smearing of 0.1 eV and no search for lower electronic states. Each crystal's potential comes from a bulk run of its own. The plane waves fade out smoothly around 510 eV in r²SCAN, 480 eV in PBEsol and 570 eV in LAK. The conductance per area, G, is averaged over the electrons' energies at 300 K, with the atoms at rest, and is summed over 100 inequivalent k-points in r²SCAN, on a fixed mesh of 14×14. With G₁ and G₂ the perfect crystals' ballistic conductances, the specific resistance is 1/G − (1/G₁ + 1/G₂)/2, a formula that takes the arriving electrons' directions to be randomised. 1 fΩ m² is 10⁻¹⁵ Ω m².", "adhesion": "The work of separation is the least that was found for a cut at the join, with the foreign atoms free to take any place on either face, so a fast crack may need more. The leads' atoms only relax after each such move, though that can rebuild a face. None comes from or goes to the bulk on parting, so the faces keep any vacancies of the join. The potentials relaxed 1,289 partings, and r²SCAN their best 5. Those came from two independent searches, whose works differed by 0.27 J/m² (17.1%). They tried other places for the foreign atoms only in cuts that ran among them or within about a plane of the nearest, though then from any depth, and only relaxed the other cuts. Each half keeps the stack's plane lattice, and was shaken and relaxed by r²SCAN, with no other search for reconstructions. The energies are single points with 28 k-points and 0.15 eV of smearing, extrapolated to none, each with a search for lower electronic states, which tries other magnetic orders in r²SCAN only. PBEsol and RPBE use r²SCAN's structures, scaled evenly to their own mean volume of the two leads."}, "checks_and_errors": {"resistance": "This method missed its lab check. On sharp joins of 27 pairs of elemental metals, the main method differed from the resistances measured in cold, mostly sputtered multilayers by a factor of 1.8 on average, with 16 too high, and several off by over threefold. A magnet counted by a quarter of the sum of its two spins' resistances. Without the 4 pairs that mix most in those samples the mean factor was 1.6. Where two pairs' measurements differ by over 75%, it ordered them rightly 83% of the time. Through a layer of h-BN it was many orders of magnitude under the one measurement, whose transferred sheet may not have been in clean contact. We found no usable measurement for a conducting liner, a residue or a compound's join. As a second code, SIESTA with TBtrans repeated 88 of our smaller junctions in PBEsol, on the same structures and by the same formula. Of those, 53 had a liner or residue, and 81 were drawn at random. It gave no result on 2 more. It hadn't finished 2 more. Our DFT code's whole resistance differed from SIESTA's by a median 1.9%, and by at most 17%.", "adhesion": "Works of adhesion missed our lab check, on 12 similar pairs, nearly all with Cu. Clean cells at 0 K differed from the measurements, most of which were made hot, by 99% of their size on average (10 too high).", "our_tests_of_these_stacks": "In 12 stacks, longer leads with refined k-points moved the resistance by under 4%, but by 9% through graphene. In eight, denser k-points moved the work by under 1%. The structure is far less sure. Nearly tied forms have differed twofold in resistance. In ten such joins a repeat of 1.6 to 2 times the area, with nearly the same amount, changed the resistance by a median 11% and by up to 33%. It changed the work by a median 11% and by up to 43%, except that the weakest join's doubled. Those changes include any misses of the searches. In 12 drawn at random, a search of twice the effort from another seed ended over 0.01 J/m² lower twice and higher twice, by up to 0.09 J/m² (about 4% of a typical work). ", "limits": "A join with foreign atoms is in the lowest form that was found with the conductors' faces free to rearrange, and not as a process would leave it. Leads of one conductor are aligned or twinned, so their clean join has no ordinary grain boundary and little or no resistance, whereas two conductors' has its own. The repeat is too small for wide islands. Semilocal functionals can make an oxide or a halide conduct too well."}, "layers_in_r²SCAN": {"lower TiSi2": {"crystal": "C54", "axes_of_its_indices_A": [4.8, 8.2, 8.5], "surface_cells": 3, "principal_strains_in_the_plane_percent": [0.0, 0.0], "strain_along_the_normal_percent": 0.0}, "N": {"atoms": {"N": 7}, "atoms_per_nm2": 11.9, "range_of_their_heights_A": 2.28}, "upper TiSi2": {"crystal": "C54", "axes_of_its_indices_A": [4.8, 8.2, 8.5], "surface_cells": 3, "principal_strains_in_the_plane_percent": [0.0, 0.0], "strain_along_the_normal_percent": 0.0, "least_angle_between_its_closest_rows_and_those_of_the_crystal_below_deg": 0}, "the_conductor's_atoms_at_the_join_beyond_two_perfect_faces": 0}, "resistance": {"by_method": {"r²SCAN": {"specific_resistance_fOhm_m2": 3.51, "conductance_per_fOhm_m2": 0.1864, "perfect_crystal's_ballistic_conductance_per_fOhm_m2": 0.539, "percent_of_channels_reflected": 65.4, "change_in_the_resistance_on_every_other_k_point_percent": -0.4}, "PBEsol": {"specific_resistance_fOhm_m2": 3.4, "conductance_per_fOhm_m2": 0.1901, "perfect_crystal's_ballistic_conductance_per_fOhm_m2": 0.538, "percent_of_channels_reflected": 64.7, "change_in_the_resistance_on_every_other_k_point_percent": 0.2}, "LAK": {"specific_resistance_fOhm_m2": 3.58, "conductance_per_fOhm_m2": 0.1843, "perfect_crystal's_ballistic_conductance_per_fOhm_m2": 0.543, "percent_of_channels_reflected": 66.0, "change_in_the_resistance_on_every_other_k_point_percent": -0.6}}, "range_across_methods_as_percent_of_their_mean": 5.2, "what_it_adds_to_a_via_of_10_by_10_nm_in_r²SCAN_ohm": 35.1}, "adhesion": {"the weakest cut": {"work_of_separation_J_m2": {"r²SCAN": 1.59, "PBEsol": 1.92, "RPBE": 1.0}, "N_atoms_on_each_half": {"lower": 7, "upper": 0}, "outer_layers_of_each_relaxed_half_ending_at_its_face": {"lower": "6 Si + 3 Ti / 7 N + 4 Si + 3 Ti (over 1.2 Å)", "upper": "6 Si + 3 Ti / 6 Si + 3 Ti / 2 Si"}, "work_functions_of_the_parted_faces_in_r²SCAN_eV": {"lower half": 4.98, "upper half": 4.68}}}, "other_low_forms": [{"r²SCAN_energy_over_the_given_form_J_m2": 0.004, "r²SCAN_specific_resistance_fOhm_m2": 3.57}, {"r²SCAN_energy_over_the_given_form_J_m2": 0.043, "r²SCAN_specific_resistance_fOhm_m2": 3.46}], "with_copper_for_comparison": {"Cu(111) | about 12 N atoms per nm² | Cu(111)": {"specific_resistance_fOhm_m2": {"r²SCAN": 3.41, "PBEsol": 3.18, "LAK": 3.6}, "work_of_separation_J_m2": {"r²SCAN": 1.8, "PBEsol": 1.77, "RPBE": 1.11}, "notes": ["On parting, 14 Cu of the leads moved by over 1 Å (up to 3.0), and the work includes whatever that rebuilding gains."]}}, "bonds_and_charges_in_r²SCAN": {"N": {"its_atoms": {"N": {"atoms": 7, "mean_bader_charge_e": -2.2}}, "their_neighbours": {"N-N": {"shortest_A": 2.62}, "N-Si": {"shortest_A": 1.71, "within_2.18_A": {"for_each_atom": 2.0, "mean_A": 1.74}}, "N-Ti": {"shortest_A": 2.09, "within_2.59_A": {"for_each_atom": 2.7, "mean_A": 2.31}}}, "the_leads'_atoms_within_its_range_of_heights": {"Si": {"atoms": 2, "mean_bader_charge_e": 1.39}, "Ti": {"atoms": 3, "mean_bader_charge_e": 1.5}}, "the_leads'_atoms_that_it_touches_beyond_that_range": {"Si": {"atoms": 10, "mean_bader_charge_e": 0.41}, "Ti": {"atoms": 4, "mean_bader_charge_e": 1.44}}}, "the leads' deeper relaxed planes": {"lower TiSi2": {"Si": {"atoms": 12, "mean_bader_charge_e": -0.65}, "Ti": {"atoms": 5, "mean_bader_charge_e": 1.24}}, "upper TiSi2": {"Ti": {"atoms": 6, "mean_bader_charge_e": 1.24}, "Si": {"atoms": 12, "mean_bader_charge_e": -0.63}}}, "net_bader_charge_e_per_nm2": {"N": -26.2}}, "notes": ["From the bottom up, the repeat's layers of atoms around the N are 6 Si + 3 Ti / 4 Si + 3 Ti + 1 N / 3 N + 2 Si / 3 N / 6 Si + 3 Ti / 6 Si + 3 Ti, with 2.1, 0.8, 1.4, 0.8 and 2.2 Å between their mean heights. The plane there that the fewest bonds between the leads' atoms cross has 19% as many as in the lower crystal, counting a bond as fading from 2.62 to 2.93 Å.", "On parting, 4 Si + 2 Ti of the leads moved by over 1 Å (up to 3.9), and the work includes whatever that rebuilding gains."], "structure": {"about": "The relaxed slab. Its first 18 atoms and its next 18 are perfect crystal, which the lower and the upper lead continue.", "cell_A": [[8.2279, 0.0, 0.0], [-4.114, 7.1682, 0.0], [0.0, 0.0, 35.0]], "atoms_A": [["Si", 2.777, 4.779, 8.63], ["Si", -1.337, 2.389, 8.63], ["Si", 2.777, 0.0, 8.63], ["Si", 1.337, 2.389, 8.63], ["Si", 5.451, 0.0, 8.63], ["Si", 5.451, 4.779, 8.63], ["Ti", 0.0, 4.779, 8.63], ["Ti", 4.114, 2.389, 8.63], ["Ti", 0.0, 0.0, 8.63], ["Si", 3.394, 3.584, 6.5], ["Si", 7.508, 1.195, 6.5], ["Si", -0.72, 5.973, 6.5], ["Si", 0.72, 3.584, 6.5], ["Si", 4.834, 1.195, 6.5], ["Si", -3.394, 5.973, 6.5], ["Ti", 2.057, 5.973, 6.5], ["Ti", -2.057, 3.584, 6.5], ["Ti", 2.057, 1.195, 6.5], ["Ti", 2.146, 6.026, 24.563], ["Ti", 2.146, 1.247, 24.563], ["Ti", -1.968, 3.636, 24.563], ["Si", -0.631, 1.247, 24.563], ["Si", 3.483, 3.636, 24.563], ["Si", -0.631, 6.026, 24.563], ["Si", 4.923, 1.247, 24.563], ["Si", 0.809, 3.636, 24.563], ["Si", -3.305, 6.026, 24.563], ["Ti", 0.089, 0.052, 26.694], ["Ti", 4.203, 2.442, 26.694], ["Ti", 0.089, 4.831, 26.694], ["Si", -1.248, 2.442, 26.694], ["Si", 2.866, 4.831, 26.694], ["Si", 2.866, 0.052, 26.694], ["Si", 5.54, 0.052, 26.694], ["Si", 1.426, 2.442, 26.694], ["Si", -2.688, 4.831, 26.694], ["Si", -0.835, 6.108, 14.999], ["Si", 3.213, 3.591, 14.97], ["Si", 7.262, 1.229, 15.843], ["Si", -3.244, 5.829, 14.975], ["Si", 1.02, 3.615, 15.841], ["Si", 5.055, 1.202, 14.967], ["Ti", 1.918, 1.127, 15.118], ["Ti", 2.092, 5.988, 15.148], ["Ti", -2.041, 3.578, 15.138], ["Si", 2.743, 2.364, 12.935], ["Si", 2.771, 7.154, 12.9], ["Si", -1.298, 4.79, 12.933], ["Si", -2.817, 7.15, 12.905], ["Si", 1.351, 4.813, 12.895], ["Si", 5.479, 2.404, 12.898], ["Ti", 0.005, 2.396, 12.991], ["Ti", 4.119, 0.028, 12.897], ["Ti", 4.101, 4.761, 12.883], ["Si", 3.389, 1.199, 10.781], ["Si", 3.387, 5.994, 10.783], ["Si", -0.723, 3.576, 10.783], ["Si", 0.727, 1.206, 10.777], ["Si", 0.727, 5.957, 10.784], ["Si", 4.844, 3.58, 10.774], ["Ti", 2.066, 3.579, 10.774], ["Ti", 6.168, 1.197, 10.766], ["Ti", -2.055, 5.968, 10.786], ["Ti", 4.192, 2.441, 17.967], ["Ti", 0.093, 4.847, 18.049], ["Ti", 0.074, 0.039, 18.043], ["Si", 2.997, 4.764, 18.204], ["Si", 2.987, 0.017, 18.166], ["Si", -1.179, 2.295, 18.164], ["Si", 1.343, 2.587, 18.159], ["Si", 5.418, 4.875, 18.165], ["Si", 5.41, 0.134, 18.204], ["Ti", 2.144, 3.639, 20.304], ["Ti", -1.968, 6.027, 20.29], ["Ti", 6.258, 1.248, 20.31], ["Si", 3.488, 6.034, 20.295], ["Si", 3.489, 1.263, 20.264], ["Si", -0.647, 3.643, 20.284], ["Si", 0.805, 6.021, 20.29], ["Si", 0.822, 1.24, 20.276], ["Si", 4.911, 3.62, 20.259], ["Ti", 4.205, 4.827, 22.412], ["Ti", 4.201, 0.055, 22.412], ["Ti", 0.088, 2.441, 22.409], ["Si", 6.992, 0.046, 22.431], ["Si", 2.877, 2.438, 22.423], ["Si", -1.239, 4.825, 22.414], ["Si", 1.414, 4.838, 22.428], ["Si", 1.418, 0.058, 22.413], ["Si", 5.529, 2.449, 22.424], ["N", -1.865, 3.677, 17.303], ["N", 2.12, 1.263, 17.287], ["N", -4.048, 7.04, 15.893], ["N", 4.284, 2.52, 15.857], ["N", -0.028, 2.471, 15.081], ["N", 0.213, 5.118, 15.933], ["N", 2.196, 6.065, 17.357]]}, "run_times": ["r²SCAN relaxation of a bulk crystal, in our DFT code (6 atoms): 27 s on 8 vCPUs (AMD EPYC).", "r²SCAN relaxation of the bulk crystals on their common plane lattice, in our DFT code (6 atoms): 45 s on 16 vCPUs (AMD EPYC).", "search for the stack's forms with the learned potentials PET-MAD-XS and PET-MAD, 4 runs (97 atoms): 2,187 to 3,652 s each on 16 vCPUs (AMD EPYC).", "r²SCAN relaxation of the stack, in our DFT code, 13 runs (94 to 103 atoms): 244 to 866 s each on 16 vCPUs (AMD EPYC, AMD EPYC 9755, Intel Xeon, Intel Xeon 6975P-C, Intel Xeon Platinum 8488C).", "r²SCAN single point of a strained bulk crystal, in our DFT code (6 atoms): 61 s on 16 vCPUs (AMD EPYC).", "r²SCAN single point, in our DFT code, 5 runs (47 to 97 atoms): 505 to 1,131 s each on 16 vCPUs (AMD EPYC, Intel Xeon).", "search for the weakest cut with the learned potentials PET-MAD-XS and PET-MAD, 2 runs (97 atoms): 446 to 709 s each on 16 vCPUs (AMD EPYC).", "r²SCAN relaxation of one of the parted halves, in our DFT code, 10 runs (47 to 50 atoms): 42 to 173 s each on 16 vCPUs (AMD EPYC, AMD EPYC 9755, AMD EPYC 9R45, Intel Xeon).", "PBEsol relaxation of a bulk crystal, in our DFT code (6 atoms): 28 s on 16 vCPUs (AMD EPYC).", "PBEsol single point, in our DFT code, 3 runs (47 to 97 atoms): 121 to 1,355 s each on 16 vCPUs (AMD EPYC, Intel Xeon).", "RPBE relaxation of a bulk crystal, in our DFT code (6 atoms): 38 s on 16 vCPUs (AMD EPYC).", "RPBE single point, in our DFT code, 3 runs (47 to 97 atoms): 139 to 607 s each on 16 vCPUs (AMD EPYC, AMD EPYC 9755, Intel Xeon 6975P-C).", "r²SCAN transmission in our DFT code, 3 runs (196 atoms): 78 to 96 s each on one H100.", "PBEsol transmission in our DFT code (196 atoms): 87 s on one H100.", "LAK transmission in our DFT code (196 atoms): 95 s on one H100."]}